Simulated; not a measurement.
{"formula": "Li4SrP2", "space_group": "R-3m", "property": "point defect", "of": {"defect": "O on P's site"}, "method": {"name": "r²SCAN supercell at one k-point, searched from several starting structures in PBEsol, corrected for its size, and set against HSE06's band edges", "program": "VASP 6.6.1, with our DFT code for the band edges and the permittivity, and pydefect 0.10.1 for the correction"}, "notes": ["Charges from +1 to −1 were calculated, in a supercell of 49 atoms whose images lie 10.2 Å apart. There, at one mean-value k-point, away from Γ, VASP relaxed twelve defect structures with PBEsol, and then, with r²SCAN, the best at each charge that the defect held. A relaxation stops, often at its first step in the second functional, once it is predicted to gain under 4 meV more in the first or 8 meV in the second, and that gain is counted. One that runs out of steps may have up to 50 meV left. The size correction (after Kumagai and Oba) uses a static permittivity of 13.2 to 17.6 by axis.", "Aligned by the mean electrostatic potential, HSE06's valence-band top lies 0.31 eV below r²SCAN's, and its conduction-band bottom 0.04 eV below r²SCAN's, whose gap is 1.38 eV with the supercell's settings. Unless it is said below, a deep level stays put while those edges move, so its depth changes by that edge's shift.", "O₂ is taken as no richer than at 1000 K and 1 bar, and all else is at 0 K.", "Only the nearest neighbours are listed, so longer bonds may be left out.", "The remaining notes are on the crystal's structure and ground state.", "The gap in r²SCAN is typically 20 to 30% too narrow, by our tests."], "values": {"host_band_gap_eV": 1.65, "stable_charges": [1, 0], "transition_levels": [{"charges": "+1/0", "above_valence_band_eV": 1.62, "below_conduction_band_eV": 0.03, "kind": "shallow donor"}], "formation_energy_with_fermi_level_at_valence_band_top_eV": {"+1": 0.35, "0": 1.98, "-1": 3.68}, "formation_energy_with_fermi_level_in_mid_gap_eV": 1.18, "growth_for_these_energies": {"favours_the_defect": "most", "chemical_potentials_from_elements_at_0_K_eV": {"O": -5.95, "P": -3.28}, "in_equilibrium_with": ["elemental Li", "solid LiSrP from the Materials Project", "solid Li₂O from the Materials Project"]}}, "structure": {"cell": {"a": 4.284, "c": 23.526}, "sites": [["Li", "6c", 0, 0, 0.1377], ["Li", "6c", 0, 0, 0.4298], ["Sr", "3a", 0, 0, 0], ["P", "6c", 0, 0, 0.2458]], "relaxed_in": "r²SCAN", "starting_structure": "a calculated one from the Materials Project"}, "ground_state": {"method": "r²SCAN", "program": "our DFT code", "energy_above_hull_meV_per_atom": 0, "magnetic_order": "none"}, "notes_on_the_results": {"notes": ["The level (+1/0) is shallow: no deeper state of its electron was found by a search that began in PBEsol, and a hydrogen-like model with a calculated band mass of 0.45 free-electron masses binds it by roughly 0.029 eV. No negative state was found to be stable in the gap (though the crossing (+1/−1) lies only 0.01 eV inside the conduction band).", "At a charge of +1, it has 7 Li at 1.92 to 2.93 Å, where P had 7 Li at 2.48 to 2.74 Å and 3 Sr at 3.22 Å (of which 3 Sr are now 3.63 to 3.70 Å away), and lies 0.4 Å off the site.", "At a charge of −1 it or the atoms near it can rearrange, but the best such structure that was found misses being stable by 0.05 eV where it comes nearest: it has 3 Li at 1.97 to 2.32 Å and 3 Sr at 2.45 to 2.61 Å, where P had 7 Li at 2.48 to 2.74 Å and 3 Sr at 3.22 Å (of which 5 Li are now 3.12 to 4.19 Å away), and lies 1.5 Å off the site, and one Li atom has moved 1.1 Å towards the defect's site."], "on_the_method": {"known_error": "Twenty donors' levels were 0.15 eV from measured ones on average, but the seven deeper than 0.1 eV were 0.4 off and the worst 1.4; formation energies were 0.5 eV off for Schottky and Frenkel pairs, nearly all in halides, and a like calculation of neutral oxygen vacancies was 0.8 eV off."}}, "run_times": {"this_property": ["Our DFT code, r²SCAN single point (7 atoms, 81 k-points): 5 s on 4 vCPUs (AMD EPYC).", "Our DFT code, HSE06 single point with band energies (7 atoms, 196 k-points, bands at 1 k-point): 28 s on 16 vCPUs (Intel Xeon).", "Our DFT code, r²SCAN single point with band energies (7 atoms, 196 k-points, bands at 4 k-points): 3 s on 4 vCPUs (AMD EPYC).", "Our DFT code, r²SCAN DFPT Γ-point phonons, permittivity and Born charges with their ground state (7 atoms, 196 k-points, further k-points of its own for the field's response): 18 s on 16 vCPUs (AMD EPYC).", "pydefect, finite-size charge corrections, 11 runs: 2 to 3 s each on 4 vCPUs (Intel Xeon), summing to 27 s.", "Its runs, timed or not, include those on the perfect crystal, and any on an element, but not those behind its hull of competing phases."]}}